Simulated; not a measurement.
{"formula": "CaLaAl3O7", "space_group": "Cmm2", "property": "Bader charges", "method": {"name": "r²SCAN, with Bader's analysis of the density", "program": "our DFT code", "known_error": "In our tests on over 100 crystals, our DFT code's and VASP's mean charges of an element differed by 0.01 e in the median, and by about 0.3 e at most, in perchlorates, where our DFT code's match a calculation with all the electrons."}, "notes": ["Sites are numbered by element in the order of the structure's list, and are given only where an element's atoms differ by 0.05 e or more.", "A Bader charge is not an oxidation state: in a salt it's usually smaller, and in an alloy it also counts how the atoms share the space.", "Our own script averages the atoms' charges, and gives any maximum of the density on a bond between two like atoms of a non-metal or metalloid to those atoms.", "The remaining notes are on the crystal's structure and ground state.", "The gap in r²SCAN is typically 20 to 30% too narrow, by our tests."], "structure": {"cell": {"a": 10.894, "b": 11.169, "c": 5.151}, "sites": [["Ca", "4d", 0.1588, 0, 0], ["La", "4e", 0, 0.3353, 0.0237], ["Al", "4c", 0.25, 0.25, 0.5251], ["Al", "4d", 0.3523, 0, 0.5559], ["Al", "4e", 0, 0.1396, 0.4767], ["O", "2a", 0, 0, 0.3288], ["O", "2b", 0, 0.5, 0.6917], ["O", "4d", 0.3586, 0, 0.2191], ["O", "4e", 0, 0.1406, 0.813], ["O", "8f", 0.1238, 0.2151, 0.3284], ["O", "8f", 0.2126, 0.3755, 0.7154]], "relaxed_in": "r²SCAN", "starting_structure": "a calculated one from the Alexandria database"}, "values": {"mean_charges_e": {"Ca": 1.65, "La": 2.23, "Al": 2.55, "O": -1.65}, "charges_of_unlike_sites_e": {"O1": -1.69, "O2": -1.64, "O3": -1.58, "O4": -1.59, "O5": -1.66, "O6": -1.68}, "mean_basin_volumes_Å3": {"Ca": 12.5, "La": 18.6, "Al": 3.5, "O": 16.4}}, "ground_state": {"method": "r²SCAN", "program": "our DFT code", "energy_above_hull_meV_per_atom": 13, "magnetic_order": "none"}, "run_times": {"this_property": ["Our DFT code, r²SCAN single point with Bader charges (24 atoms, 128 k-points): 17 s on 16 vCPUs (AMD EPYC)."]}}